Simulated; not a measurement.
{"formula": "TiPd", "space_group": "Pmma", "property": "relaxed structure and ground state", "method": {"name": "HSEsol", "program": "dft", "in_general": "The crystal is relaxed with density functional theory in a plane-wave PAW code, using HSEsol, a hybrid of PBEsol with a quarter of exact exchange at short range, with spin. DFT starts from a learned potential's guess (PET-MAD or PET-OMat) where that lies near the starting structure, and from the starting structure too where the guess goes far. A few collinear magnetic orders are tried wherever a moment survives, and the relaxation keeps the starting symmetry unless such an order lowers it. All this is at 0 K, for perfectly ordered crystals, without zero-point energy, spin–orbit coupling, a Hubbard U or long-range dispersion forces. Here r²SCAN relaxes each crystal first and searches its magnetic orders. HSEsol then relaxes it again on a coarser k-mesh, and its energy is corrected to the usual mesh by the change that r²SCAN shows between the two. In HSE06, where we tested it, that leaves an error of about 2 meV per atom in an insulator, and up to 20 in a metal. Where both functionals give a crystal no moments and a gap of over 0.15 eV, and r²SCAN shows that the coarser mesh displaces its structure, that is corrected in the same way.", "caveats": ["HSEsol keeps HSE06's screening length, which HSE06's authors chose partly by its agreement with 13 solids' measured band gaps."]}, "notes": ["HSEsol began from r²SCAN's result, and ran on a coarser k-mesh. Its energy is corrected to the usual mesh by the change that r²SCAN shows between the two, which in a metal leaves it uncertain by 5 to 20 meV per atom."], "caution": "Some of these results are doubtful; see the notes after them.", "structure": {"cell": {"a": 4.476, "b": 2.797, "c": 4.817}, "sites": [["Ti", "2e", 0.25, 0, 0.1908], ["Pd", "2f", 0.25, 0.5, 0.6805]], "relaxed_in": "HSEsol", "starting_structure": "a calculated one from the Materials Project", "before_relaxation": {"space_group": "Pmma", "cell": {"a": 4.57, "b": 2.775, "c": 4.876}, "sites": [["Ti", "2e", 0.25, 0, 0.2025], ["Pd", "2f", 0.25, 0.5, 0.6866]]}}, "values": {"volume_Å3_per_atom": 15.07, "density_g_per_cm3": 8.5, "formation_energy_eV_per_atom": -0.603, "band_gap_eV": 0.0, "magnetic_order": "ferromagnetic", "net_spin_moment_μB_per_formula_unit": 1.17, "largest_atomic_spin_moment_μB": 0.86}, "notes_on_the_results": {"notes": ["Relaxed TiPd: space group Pmma, 4 atoms in the primitive cell, 15.07 Å³ per atom, 8.50 g/cm³", "Neighbours: Ti has 8 Pd (4 at 2.71, 2 at 2.74 and 2 at 2.83 Å) and 4 Ti (2 at 2.80 and 2 at 2.90 Å) [anticuboctahedron]. Pd has 8 Ti (4 at 2.71, 2 at 2.74 and 2 at 2.83 Å) and 4 Pd (2 at 2.80 and 2 at 2.83 Å) [anticuboctahedron].", "Formation energy: −0.603 eV per atom, from ω-Ti (space group P6/mmm, ferrimagnetic in the lowest state that our search found in HSEsol, unlike the real metal; HSEsol puts this form 27 meV per atom lower than hcp Ti) and fcc Pd (space group Fm-3m, ferromagnetic in the lowest state that our search found in HSEsol, unlike the real metal).", "Magnetism: undecided, since HSEsol can't rank its best parallel and opposed orders. The results here are for the one that is ferromagnetic, with a net moment of 1.17 μB per formula unit (μ₀M = 0.453 T). The moments within atomic spheres, whose radii are about 0.4 of each atom's shortest bond and so grow with it, are Ti 0.86, Pd 0.04 μB. r²SCAN searched the magnetic orders from 14 collinear starts, and its best with opposed spins was then relaxed in HSEsol too. In HSEsol that lies 3.3 meV per Ti above parallel spins, give or take 40 on these k-meshes, which is too little to rank them. In r²SCAN itself, the best order with opposed spins lies 1.5 meV per Ti below parallel spins.", "The d or f electrons can settle in several states. Started with a U on them, they end 8 meV per atom lower than from the usual start, before HSEsol moves any atom, and that state is given. The U itself isn't in the result. In a metal so small a difference may come from the coarse k-mesh, so the other state may be the lower. In a magnetic alloy or element, HSEsol has several states of the d orbitals, and one of lower symmetry may lie below this one. In our tests in HSE06 one did in four of eight such metals, by 0.04 to 0.21 eV per atom. Opposed spins can themselves lower the symmetry and reach such a state, so the difference between the two orders may be off by as much.", "r²SCAN had relaxed the crystal to 15.53 Å³ per atom.", "Band gap (HSEsol): none, so it is a metal."], "on_the_method": {"caveats": ["The U itself isn't in the result. In a metal so small a difference may come from the coarse k-mesh, so the other state may be the lower. In a magnetic alloy or element, HSEsol has several states of the d orbitals, and one of lower symmetry may lie below this one. In our tests in HSE06 one did in four of eight such metals, by 0.04 to 0.21 eV per atom. Opposed spins can themselves lower the symmetry and reach such a state, so the difference between the two orders may be off by as much."]}}, "run_times": {"this_calculation": ["r²SCAN single point, 17 runs: from 6 s (4 atoms, 480 k-points, light settings) to 56 s (16 atoms, 128 k-points, spin-polarised, light settings) on 4 vCPUs, summing to 4.5 min.", "r²SCAN single point, 7 runs (spin-polarised): from 5 s (8 atoms, 240 k-points, light settings) to 39 s (16 atoms, 880 k-points) on 16 vCPUs, summing to 1.7 min.", "r²SCAN single point, 2 runs (8 atoms, spin-polarised): 3 s (240 k-points, light settings) and 4 s (1,760 k-points) on one H100 GPU.", "r²SCAN relaxation, 6 runs: from 10 s (4 atoms, 600 k-points, spin-polarised, 9 steps) to 25 s (4 atoms, 3,366 k-points, spin-polarised, 5 steps) on 16 vCPUs, summing to 1.8 min.", "r²SCAN relaxation, 3 runs (7 steps): from 10 s (4 atoms, 600 k-points) to 43 s (8 atoms, 300 k-points, spin-polarised) on 4 vCPUs, summing to 84 s.", "r²SCAN relaxation (4 atoms, 3,520 k-points, spin-polarised, 6 steps): 6 s on one H100 GPU.", "r²SCAN single point (8 atoms, 256 k-points, spin-polarised, light settings): 31 s on 4 vCPUs (AMD EPYC 9R45).", "HSEsol single point, 5 runs: from 54 s (4 atoms, 432 k-points) to 12 min (4 atoms, 432 k-points, spin-polarised) on 16 vCPUs, summing to 29 min.", "HSEsol relaxation, 3 runs: from 3.8 min (4 atoms, 432 k-points, 6 steps) to 12 min (8 atoms, 216 k-points, spin-polarised, 6 steps) on 16 vCPUs (AMD EPYC), summing to 22 min.", "Together these used 15 vCPU-hours and 12 s of an H100."]}}